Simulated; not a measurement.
{"formula": "AuPbSb", "space_group": "P6_3mc", "property": "Bader charges", "method": {"name": "r²SCAN+rVV10, with Bader's analysis of the density", "program": "our DFT code", "known_error": "In our tests on over 100 crystals, our DFT code's and VASP's mean charges of an element differed by 0.01 e in the median, and by about 0.3 e at most, in perchlorates, where our DFT code's match a calculation with all the electrons."}, "notes": ["A Bader charge is not an oxidation state: in a salt it's usually smaller, and in an alloy it also counts how the atoms share the space.", "Our own script averages the atoms' charges, and gives any maximum of the density on a bond between two like atoms of a non-metal or metalloid to those atoms.", "Electrons between the atoms, as in an electride, count as an atom's unless the density has a maximum there.", "The values leave out spin–orbit coupling."], "structure": {"cell": {"a": 4.584, "c": 8.87}, "sites": [["Au", "2b", "1/3", "2/3", 0], ["Pb", "2a", 0, 0, 0.1712], ["Sb", "2b", "1/3", "2/3", 0.4225]], "relaxed_in": "r²SCAN+rVV10", "starting_structure": "a calculated one, made by putting other elements into a structure from the Materials Project or the Crystallography Open Database and relaxing it with the learned potential PET-OMat"}, "values": {"mean_charges_e": {"Au": -0.7, "Pb": 0.63, "Sb": 0.07}, "mean_basin_volumes_Å3": {"Au": 26.0, "Pb": 26.9, "Sb": 27.8}}, "ground_state": {"method": "r²SCAN+rVV10", "program": "our DFT code", "energy_above_hull_meV_per_atom": 0, "magnetic_order": "none"}, "run_times": {"this_property": ["Our DFT code, r²SCAN+rVV10 single point with Bader charges (6 atoms, 726 k-points): 37 s on 4 vCPUs (Intel Xeon)."]}}